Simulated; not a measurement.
{"formula": "LuNiO3", "space_group": "P2_1/c", "property": "pair of antisites", "of": {"defect": "Lu and Ni on each other's sites", "charge": 0}, "method": {"name": "r²SCAN+U (U = 2.4 eV on Ni) supercell, relaxed in a fixed cell", "program": "dft", "known_error": "It wasn't checked against measurement; in seven tests a larger cell changed it by up to 0.34 eV, and may change it by more where the two atoms aren't neighbours or leave their sites."}, "notes": ["Two nearby atoms of unlike elements, from among Lu and Ni, were exchanged in a ferromagnetic supercell of 80 atoms that repeats every 10.2 Å, and all atoms were relaxed in the fixed cell.", "Only the neutral defect was calculated, though in a crystal with a gap a charged one may cost less.", "An element's sites are numbered in the order in which the structure lists them.", "The remaining notes are on the crystal's structure and ground state.", "The measured crystal that matches it was made under high pressure, and may be only metastable at normal pressure.", "In our tests on oxides of divalent Mn or Ni, the gap in r²SCAN with a U was mostly too narrow, by up to 1.8 eV.", "r²SCAN+U can choose the wrong magnetic order, or give one to a crystal that really has none."], "caution": "Some of these results are doubtful; see the notes after them.", "values": {"energy_to_exchange_two_nearby_atoms_eV": 2.3}, "structure": {"cell": {"a": 5.107, "b": 5.483, "c": 8.932, "beta": 124.67}, "sites": [["Lu", "4e", 0.2272, 0.0776, 0.7494], ["Ni", "2a", 0, 0, 0], ["Ni", "2d", 0.5, 0, 0.5], ["O", "4e", 0.143, 0.187, 0.4458], ["O", "4e", 0.2604, 0.7028, 0.4422], ["O", "4e", 0.3696, 0.0373, 0.2567]], "relaxed_in": "r²SCAN+U (U = 2.4 eV on Ni)", "starting_structure": "a measured one from the Crystallography Open Database"}, "ground_state": {"method": "r²SCAN+U", "program": "dft", "energy_above_hull_meV_per_atom": 0, "magnetic_order": "ferromagnetic"}, "notes_on_the_results": {"notes": ["The cheapest pair is Lu–Ni1 (2.95 Å), whose exchange takes 2.30 eV.", "The mean distance to the atoms that were nearest to each site goes from 2.28 to 2.32 Å with Ni on Lu's site (6 O, which end at 1.99 to 3.09 Å) and from 2.01 to 2.13 Å with Lu on Ni1's site (6 O). The only distance that shortens by 0.4 Å or more, to under 3.6 Å, is Ni–O, from 3.52 to 3.11 Å.", "The exchanged atoms' moments: Ni −1.7 μB, against +1.5 on its own site. Each is counted in a sphere whose size follows the atom's shortest bond, so part of a change can come from that. It changes the crystal's net moment by −4.00 μB. The crystal's gap in r²SCAN+U is 0.45 eV, and the swap leaves no level deep in it, and no free electrons or holes.", "With a U, electrons can settle in several states. Those beside the swap weren't fully searched, and no start moved an electron between atoms, so a lower state may have been missed.", "A learned potential (PET-OMat) gave DFT its first guesses, and found no other low minimum by pushing the atoms around this pair, leaving aside any in which it goes back. Also relaxed: Lu–Ni2 (2.96 Å), 0.01 eV higher; Lu–Ni1 (3.08 Å), 0.15 eV higher; Lu–Ni2 (3.09 Å), 0.16 eV higher; Lu–Ni2 (3.26 Å), 0.22 eV higher; Lu–Ni1 (3.27 Å), 0.23 eV higher."]}, "run_times": {"this_property": ["The learned potential PET-OMat, relaxations of a supercell with an antisite pair (80 atoms, 6 defect positions): 69 s on 16 vCPUs (AMD EPYC).", "r²SCAN+U relaxation in a fixed cell, 9 runs (80 atoms, 16 k-points, spin-polarised): from 3.0 min (3 steps) to 8.5 min (13 steps) on 16 vCPUs (AMD EPYC), summing to 46 min.", "r²SCAN+U single point, 10 runs (spin-polarised): from 34 s (20 atoms, 192 k-points) to 8.7 min (80 atoms, 48 k-points) on 16 vCPUs (AMD EPYC), summing to 39 min.", "r²SCAN+U single point (20 atoms, 64 k-points, spin-polarised): 29 s on 4 vCPUs (AMD EPYC).", "Together these used 23 vCPU-hours.", "Its runs, timed or not, include those on the perfect crystal."]}}